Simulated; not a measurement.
{"formula": "Rb2PaNpTe4", "space_group": "P2/m", "property": "band gap", "method": {"name": "HSE06, without phonons or spin–orbit coupling", "program": "dft", "known_error": "In our tests HSE06 left no gap in two magnets that are measured to have one of about 1 eV or more."}, "notes": ["The calculation keeps the crystal's symmetry, so it could miss a gap that needs orbitals or charges to order, or atoms to pair.", "The remaining notes are on the crystal's structure and ground state.", "Few compounds of Pa have been made, so a missing competing phase is likelier than usual.", "A partly filled 5f shell has several states in r²SCAN, and a calculation can end in one that is up to 0.1 eV per atom above the lowest, with another gap and another ranking of the magnetic orders. In our tests, r²SCAN's volumes for metals with moments on uranium, plutonium or americium ran from 6% too small to 15% too large.", "The ground state's moments on protactinium and neptunium are the spins alone, without the orbital moments that spin–orbit coupling brings. The real moments on protactinium and neptunium, and their order, may be quite different, and in many such metals they vanish.", "DFT can miss strong correlation in the 5f bands of protactinium and neptunium, so the real states at the Fermi level may be quite different.", "r²SCAN+rVV10 can give a metal moments that are too large, or that the real one lacks, and can choose the wrong order."], "caution": "Some of these results are doubtful; see the notes after them.", "values": {"band_gap_eV": 0.0}, "structure": {"cell": {"a": 7.918, "b": 4.495, "c": 8.909, "beta": 106.61}, "sites": [["Rb", "1a", 0, 0, 0], ["Rb", "1e", 0.5, 0.5, 0], ["Pa", "1f", 0, 0.5, 0.5], ["Np", "1g", 0.5, 0, 0.5], ["Te", "2m", 0.235, 0, 0.7083], ["Te", "2n", 0.2605, 0.5, 0.2915]], "relaxed_in": "r²SCAN+rVV10", "starting_structure": "a calculated one from the Alexandria database"}, "ground_state": {"method": "r²SCAN+rVV10", "program": "dft", "energy_above_hull_meV_per_atom": 10, "band_gap_eV": 0.0, "band_gap_with_spin_orbit_eV": 0.0, "magnetic_order": "ferromagnetic", "kind_of_order_is_decided_in_this_method": false}, "notes_on_the_results": {"notes": ["It isn't counted as a half-metal in HSE06: the minority spin has a gap of 2.40 eV, but the Fermi level lies at or beyond its upper edge.", "HSE06's state is the lower of two that were found with the d or f orbitals filled differently, by 1 meV per atom.", "The remaining notes are on the crystal's structure and ground state.", "The magnetic order is undecided, since the lowest states are too close to rank with confidence.", "Spin–orbit coupling takes the ground state's density of states at the Fermi level from 0.27 to 0.10 per eV per atom."]}, "run_times": {"this_property": ["HSE06 single point with band energies, 2 runs (8 atoms, 50 k-points, bands at 10 k-points, spin-polarised): 21 to 26 min each on 16 vCPUs (Intel Xeon).", "PBEsol+U single point, 3 runs (8 atoms, 12 k-points, spin-polarised): 23 to 98 s each on 4 vCPUs (Intel Xeon), summing to 2.7 min.", "PBEsol+U search for the lowest filling of the orbitals (8 atoms, 12 k-points, spin-polarised, light settings): 2.6 min on 4 vCPUs (Intel Xeon).", "Together these used 13 vCPU-hours."]}}